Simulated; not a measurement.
{"formula": "InSbSe3", "space_group": "Cmc2_1", "property": "Seebeck coefficient against doping and temperature", "of": {"carriers": "electrons"}, "method": {"name": "Boltzmann equation at a constant relaxation time, on r²SCAN's bands with spin–orbit coupling and without rVV10", "program": "The DFT code and BoltzTraP2 26.3.1", "known_error": "In our tests on 18 doped crystals with gaps under 1 eV in r²SCAN, it missed 76 measured coefficients by 24 μV/K in the median, and nine in ten by under 100. Our checks add no k-points between the lines that a note describes, so a value can occasionally be off by several times what they show, above all where many bands cross near an edge, as in a supercell."}, "notes": ["The undoped values hang on the gap, and the coefficient above all on the assumption that electrons and holes have the same relaxation time. At 300 K they hold only for a perfect crystal, since a real one's defects can outnumber so few carriers.", "Each mass is that of one parabolic band with as many electrons and the same conductivity or Seebeck coefficient. Those are of the electrons alone, and count the undoped crystal's own among them.", "The values without an axis are for grains of all orientations side by side.", "While one sign of carrier conducts, the coefficient depends on how the relaxation time changes with energy, and not on its length. The second set of values has scattering in proportion to the density of states, which in doped crystals missed measurements by more, nearly always falling short, and sometimes had the wrong sign.", "Doping only moves the Fermi level in the static crystal's bands, which is crude at 10²¹ per cm³. Phonon drag and polarons are left out, and whether the crystal can be so doped or so heated isn't calculated."], "caution": "Some of these results are doubtful; see the notes after them.", "values": {"net_doping_per_cm3": [1e+18, 1e+19, 1e+20, 1e+21], "seebeck_coefficient_microvolt_per_K": {"300 K": [-341, -170, -65, -42], "600 K": [-300, -276, -130, -79], "900 K": [-73, -244, -194, -108]}, "seebeck_coefficient_with_scattering_by_density_of_states_microvolt_per_K": {"300 K": [-266, -91, -38, 3], "600 K": [-309, -185, -59, 9], "900 K": [-194, -209, -90, 4]}, "seebeck_coefficient_by_axis_microvolt_per_K": {"a": {"300 K": [-344, -174, -67, -48], "600 K": [-281, -280, -133, -87], "900 K": [-23, -227, -200, -117]}, "b": {"300 K": [-320, -145, -60, -32], "600 K": [-362, -253, -123, -62], "900 K": [-239, -288, -184, -88]}, "c": {"300 K": [-357, -187, -66, -41], "600 K": [-285, -286, -129, -75], "900 K": [-68, -243, -190, -103]}}, "conductivity_over_relaxation_time_1e18_per_ohm_m_s": {"300 K": [0.095, 0.87, 6.6, 43], "600 K": [0.11, 0.75, 6.3, 42], "900 K": [0.57, 0.87, 5.7, 40]}, "conductivity_over_relaxation_time_by_axis_1e18_per_ohm_m_s": {"a": {"300 K": [0.13, 1.2, 9.4, 64], "600 K": [0.16, 1.0, 9.0, 64], "900 K": [0.88, 1.3, 8.3, 62]}, "b": {"300 K": [0.083, 0.7, 3.8, 26], "600 K": [0.075, 0.52, 3.7, 24], "900 K": [0.28, 0.51, 3.4, 21]}, "c": {"300 K": [0.075, 0.74, 6.7, 38], "600 K": [0.1, 0.69, 6.2, 37], "900 K": [0.55, 0.82, 5.5, 36]}}, "undoped_seebeck_coefficient_microvolt_per_K": {"300 K": -138, "600 K": -54, "900 K": -39}, "undoped_seebeck_coefficient_with_scattering_by_density_of_states_microvolt_per_K": {"300 K": -445, "600 K": -251, "900 K": -184}, "undoped_seebeck_coefficient_by_axis_microvolt_per_K": {"a": {"300 K": -121, "600 K": -5, "900 K": 14}, "b": {"300 K": -470, "600 K": -262, "900 K": -223}, "c": {"300 K": null, "600 K": -11, "900 K": -34}}, "undoped_conductivity_over_relaxation_time_1e18_per_ohm_m_s": {"300 K": 0.00055, "600 K": 0.077, "900 K": 0.56}, "undoped_conductivity_over_relaxation_time_by_axis_1e18_per_ohm_m_s": {"a": {"300 K": 0.00074, "600 K": 0.11, "900 K": 0.87}, "b": {"300 K": 0.00037, "600 K": 0.042, "900 K": 0.27}, "c": {"300 K": 0.00055, "600 K": 0.077, "900 K": 0.54}}, "undoped_carriers_of_each_sign_per_cm3": {"300 K": 3500000000000000.0, "600 K": 6e+17, "900 K": 5.2e+18}, "fermi_level_above_the_conduction_band_bottom_eV": {"300 K": [-0.03, 0.04, 0.18, 0.47], "600 K": [-0.13, -0.01, 0.16, 0.45], "900 K": [-0.14, -0.08, 0.12, 0.43]}, "conductivity_mass_in_electron_masses": {"300 K": [0.3, 0.32, 0.42, 0.66], "600 K": [0.37, 0.38, 0.45, 0.68], "900 K": [0.44, 0.44, 0.49, 0.71]}, "seebeck_mass_in_electron_masses": {"300 K": [0.3, 0.34, 0.48, 1.4], "600 K": [0.41, 0.43, 0.54, 1.4], "900 K": [0.54, 0.55, 0.66, 1.3]}, "highest_power_factor_over_relaxation_time_1e10_W_per_m_K2_s": {"300 K": 7.7, "600 K": 26, "900 K": 46}, "doping_at_that_power_factor_per_cm3": {"300 K": 1e+21, "600 K": 1e+21, "900 K": 1e+21}, "seebeck_coefficient_at_that_power_factor_microvolt_per_K": {"300 K": -42, "600 K": -79, "900 K": -108}, "with_a_coefficient_of_at_least_100_microvolt_per_K": {"highest_power_factor_over_relaxation_time_1e10_W_per_m_K2_s": {"300 K": 3.1, "600 K": 13}, "doping_at_that_power_factor_per_cm3": {"300 K": 4e+19, "600 K": 2e+20}, "seebeck_coefficient_at_that_power_factor_microvolt_per_K": {"300 K": -102, "600 K": -101}}, "gap_of_these_bands_eV": 0.39}, "structure": {"cell": {"a": 3.953, "b": 19.818, "c": 6.822}, "sites": [["In", "4a", 0, 0.1587, 0], ["Sb", "4a", 0, 0.3515, 0.0042], ["Se", "4a", 0, 0.0749, 0.6716], ["Se", "4a", 0, 0.2541, 0.3499], ["Se", "4a", 0, 0.4169, 0.6603]], "relaxed_in": "r²SCAN+rVV10", "starting_structure": "a calculated one from the Alexandria database"}, "ground_state": {"method": "r²SCAN+rVV10", "program": "dft", "energy_above_hull_meV_per_atom": 22, "magnetic_order": "none"}, "notes_on_the_results": {"notes": ["The undoped crystal's own electrons and holes change the coefficient by 10 μV/K or more up to 10¹⁸ per cm³ at 600 K and up to 10¹⁹ at 900 K, and the second set's often at heavier doping and lower temperature too. Those values hang on the gap, and on giving electrons and holes the same relaxation time. r²SCAN usually makes a gap too narrow. HSE06 gives these bands a gap of 0.58 eV.", "The bands have a gap of 0.39 eV, against a gap of 0.47 eV without spin–orbit coupling.", "Within 0.3 eV of their bottom, the conduction bands have minima at a point near k = (0, 0.33, 0) (2 valleys, in one spin–orbit branch) and at a point near k = (0, 0.33, 0) (2 valleys, in one spin–orbit branch, 0.09 eV higher). Here k is in the reciprocal axes of the conventional cell. Valleys with a barrier of under 15 meV between them count as one. Where the coupling parts the spins, a valley that is named for a point may lie beside it. Where two bands cross, the interpolation can make the crossing look like a valley.", "The sums count the calculated bands' states within 1.2 eV of the band edges, with BoltzTraP2's limit on the Fermi function's argument (fd._FD_XMAX) set to 60. For the second set, our script finds the mean squared velocity at each energy in bins of 0.005 meV, on up to eight randomly shifted k-meshes.", "BoltzTraP2 interpolated the bands from 1,467 k-points that symmetry leaves distinct, and misses further points near the edges by about 1 meV. The crystal's lattice planes lie up to 9.9 Å apart, so each k-point near a band edge was put on a line of 16 across the zone, at right angles to those planes. As a check, the sums were repeated with lines of half as many, and with a Fourier series that is smoother from one line to the next, each time with other random shifts. That changes the given tables of Seebeck coefficients and conductivities by 3% or less, with a coefficient's size taken as at least 86 μV/K and at most 500. Any that it changes by over 5%, or doesn't give, is null, as is an axis's coefficient wherever its conductivity is. So is any mass or power factor that rests on one, or itself changes by over 10%, or whose best doping isn't settled.", "The highest power factor is sought among the dopings of 10¹⁷ to 10²¹ per cm³ that give the coefficient the carriers' own sign, and leave the Fermi level within 0.5 eV of the gap. At 300, 600 and 900 K it is still rising at one of those limits. At 300 and 600 K its coefficient is under 100 μV/K in size, so the carriers' own conduction of heat would leave a poor thermoelectric.", "The remaining notes are on the crystal's structure and ground state.", "The crystal lies 22 meV per atom above another structure of this formula, one from the Materials Project in space group Pnma.", "In r²SCAN+rVV10, a gap as narrow as this crystal's is often half the real one, or less."]}, "run_times": {"this_property": ["r²SCAN single point, 2 runs (10 atoms): 13 s (36 k-points) and 55 s (144 k-points) on 4 vCPUs (Intel Xeon).", "r²SCAN single point with band energies (10 atoms, 135 k-points, bands at 97 k-points): 15 s on 16 vCPUs (AMD EPYC).", "r²SCAN single point with band energies, 2 runs (10 atoms, 135 k-points): 17 s (bands at 7 k-points) and 68 s (bands at 31 k-points) on 4 vCPUs.", "r²SCAN+SOC single point with band energies, 5 runs (10 atoms, 120 k-points): from 24 s (bands at 14 k-points) to 85 s (bands at 171 k-points) on 16 vCPUs (AMD EPYC), summing to 4.9 min.", "r²SCAN+SOC single point with band energies, 5 runs (10 atoms, 120 k-points): from 97 s to 4.2 min (both of those: bands at 205 k-points) on 16 vCPUs (Intel Xeon), summing to 16 min.", "BoltzTraP2, band interpolation and Boltzmann transport, 3 runs (10 atoms, 10 bands): from 35 s to 58 s (both of those: 1,467 irreducible k-points) on 4 vCPUs (AMD EPYC), summing to 2.2 min.", "BoltzTraP2, band interpolation and search for valleys (10 atoms, 10 bands, 447 irreducible k-points): 10 s on 4 vCPUs (AMD EPYC).", "Together these used 6.0 vCPU-hours."]}}